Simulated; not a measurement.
{"formula": "La2Ag6Zn3", "space_group": "P-62m", "property": "orbital make-up of the electronic states", "method": {"name": "r²SCAN, with Löwdin's projections of the states", "program": "our DFT code", "known_error": "In our tests on 61 crystals, our DFT code and VASP agreed within 0.05 eV on a centre and 1 point on a share nine times in ten, but another choice of orbitals often changes a share by 10 to 60% of itself, and typically moves a centre by 0.1 eV, or by 0.3 for an early metal's d and 0.7 for a metal's p."}, "notes": ["Our DFT code projects the states on free atoms' orbitals, made orthogonal by Löwdin's method, and our own script averages over energy, so counts and shares are approximate.", "A shell's centre is the mean energy of the middle 80% of its filled states, over all its element's atoms, and its marks are the means around their 10% and 90% points. Its count includes its share of the bonds, so a formally empty shell has one too.", "In our tests against measurement (in arXiv:1505.05245 and arXiv:2007.11150), r²SCAN put the d states of Zn and Cd 1.6 to 3.2 eV too high.", "Energies are from the Fermi level, and states are counted down to −12 eV, or −17 for La 5d and Zn 3d. A shell may have gaps between its marks, so its centre is a mean and needn't be a level. Weight in a distant band can pull a mark far out, and the centre too.", "Densities of states are of both spins, and are converged to about 5%, except beside narrow peaks and in dips. Those at the Fermi level are averaged over about 0.1 eV, so beside a steep edge they take in its tail.", "The d shell of La is wide enough to take in part of the neighbours' states, so its weight in the filled states and at the Fermi level can be too high.", "The f shell of La is empty in the free atom, so its count is mixed in from other states, and its weight in the filled states and at the Fermi level depends much on the projection."], "caution": "Some of these results are doubtful; see the notes after them.", "values": {"filled_shells": {"La 5d": {"electrons_per_atom": 2.5, "centre_eV": -1.99, "lower_mark_eV": -5.7, "upper_mark_eV": -0.2}, "La 4f": {"electrons_per_atom": 0.1, "centre_eV": -1.75, "lower_mark_eV": -5.7, "upper_mark_eV": -0.1}, "Ag 4d": {"electrons_per_atom": 9.8, "centre_eV": -4.97, "lower_mark_eV": -6.1, "upper_mark_eV": -4.0}, "Zn 3d": {"electrons_per_atom": 10.0, "centre_eV": -7.51, "lower_mark_eV": -7.6, "upper_mark_eV": -7.0}}, "states_at_the_fermi_level_per_eV_per_atom": 0.57, "mean_states_per_eV_per_atom_in_ranges_from_the_fermi_level": {"−1.5 to 0 eV": 0.4, "−0.3 to 0 eV": 0.59, "0 to 0.3 eV": 0.63, "0 to 1.5 eV": 0.63}, "shares_at_the_fermi_level_percent": {"La 5d": 48, "Ag 4d": 5, "La 4f": 4, "Zn 3d": 1, "the rest": 43}, "states_at_the_fermi_level_per_eV_per_atom_of_its_element": {"La 5d": 1.49, "La 4f": 0.11, "Ag 4d": 0.048, "Zn 3d": 0.011}}, "structure": {"cell": {"a": 7.852, "c": 4.36}, "sites": [["La", "2c", "1/3", "2/3", 0], ["Ag", "3f", 0.2042, 0, 0], ["Ag", "3g", 0.719, 0, 0.5], ["Zn", "3g", 0.3858, 0, 0.5]], "relaxed_in": "r²SCAN", "starting_structure": "a calculated one from the Alexandria database"}, "ground_state": {"method": "r²SCAN", "program": "our DFT code", "energy_above_hull_meV_per_atom": 69, "magnetic_order": "none"}, "notes_on_the_results": {"notes": ["Within 1.5 eV of the Fermi level the density of states, per eV and atom and averaged over about 0.1 eV, is highest (1.09) at the upper end of that range. Within 1.5 eV of the Fermi level it is lowest (0.31) at −1.30 eV.", "The rest of the states lies in shells that aren't named, such as most elements' outer s, or in no orbital, as between the atoms. At the Fermi level it is so large that the named shells are a poor description. Most metals' empty p shells aren't projected on, so their neighbours' counts and shares take in part of that weight."]}, "run_times": {"this_property": ["Our DFT code, r²SCAN single point with density of states (11 atoms, 288 k-points, 1,500-point k-mesh for the density of states): 40 s on 16 vCPUs (Intel Xeon)."]}}